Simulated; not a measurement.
{"formula": "Ba6Sb3IBr2", "space_group": "C2/m", "property": "orbital make-up of the electronic states", "method": {"name": "r²SCAN+rVV10, with Löwdin's projections of the states", "program": "our DFT code", "known_error": "In our tests on 61 crystals, our DFT code and VASP agreed within 0.05 eV on a centre and 1 point on a share nine times in ten, but another choice of orbitals often changes a share by 10 to 60% of itself, and typically moves a centre by 0.1 eV, or by 0.3 for an early metal's d and 0.7 for a metal's p."}, "notes": ["Our DFT code projects the states on free atoms' orbitals, made orthogonal by Löwdin's method, and our own script averages over energy, so counts and shares are approximate.", "A shell's centre is the mean energy of the middle 80% of its filled states, over all its element's atoms, and its marks are the means around their 10% and 90% points. Its count includes its share of the bonds, so a formally empty shell has one too.", "Energies are from the valence-band top, and states are counted down to −17 eV. A shell may have gaps between its marks, so its centre is a mean and needn't be a level. Weight in a distant band can pull a mark far out, and the centre too.", "The shares of the highest filled and the lowest empty state are means over any states that are degenerate with them. Those within 0.3 eV can differ, since a flatter band nearby can outweigh that state.", "The rest of the states lies in shells that aren't named, such as most elements' outer s, or in no orbital, as between the atoms. Most metals' empty p shells aren't projected on, so their neighbours' counts and shares take in part of that weight.", "The empty d shell of Ba is projected on for the shares, and not for the counts.", "The d shell of Ba is wide enough to take in part of the neighbours' states, so its weight in the filled states can be too high.", "These states are calculated without spin–orbit coupling, which would split Ba 5p, Br 4p, I 5p and Sb 5p.", "The remaining notes are on the crystal's structure and ground state.", "Without spin–orbit coupling, a narrow gap in r²SCAN+rVV10 of a compound of Sb, Te, Hg or Tl can be too wide as well as too narrow.", "With spin–orbit coupling a gap in r²SCAN+rVV10 is usually too narrow, so it needn't be nearer the real one than the gap without."], "values": {"filled_shells": {"Ba 5p": {"electrons_per_atom": 6.0, "centre_eV": -13.28, "lower_mark_eV": -13.5, "upper_mark_eV": -13.1}, "Sb 5s": {"electrons_per_atom": 1.8, "centre_eV": -7.27, "lower_mark_eV": -7.8, "upper_mark_eV": -7.2}, "Sb 5p": {"electrons_per_atom": 5.0, "centre_eV": -0.45, "lower_mark_eV": -1.0, "upper_mark_eV": -0.1}, "I 5p": {"electrons_per_atom": 5.7, "centre_eV": -3.86, "lower_mark_eV": -4.2, "upper_mark_eV": -3.7}, "Br 4p": {"electrons_per_atom": 5.8, "centre_eV": -4.24, "lower_mark_eV": -4.4, "upper_mark_eV": -4.1}}, "shares_within_0.3_eV_of_the_valence_band_top_percent": {"Sb 5p": 67, "Ba 5d": 29, "the rest": 3}, "shares_within_0.3_eV_of_the_conduction_band_bottom_percent": {"Ba 5d": 93, "Sb 5p": 2, "the rest": 4}, "shares_of_the_highest_filled_state_percent": {"Sb 5p": 67, "Ba 5d": 28, "Br 4p": 2, "I 5p": 1, "the rest": 2}, "shares_of_the_lowest_empty_state_percent": {"Ba 5d": 96, "the rest": 4}}, "structure": {"cell": {"a": 21.368, "b": 5.021, "c": 9.769, "beta": 100.93}, "sites": [["Ba", "4i", 0.163, 0, 0.0936], ["Ba", "4i", 0.1731, 0, 0.5752], ["Ba", "4i", 0.4968, 0, 0.7662], ["Sb", "2a", 0, 0, 0], ["Sb", "4i", 0.3344, 0, 0.6672], ["I", "2c", 0, 0, 0.5], ["Br", "4i", 0.3325, 0, 0.1654]], "relaxed_in": "r²SCAN+rVV10", "starting_structure": "a calculated one from the Alexandria database"}, "ground_state": {"method": "r²SCAN+rVV10", "program": "our DFT code", "energy_above_hull_meV_per_atom": 29, "magnetic_order": "none"}, "notes_on_the_results": {"notes": ["The highest energy at which Ba 5p holds most of the states is −12.86 eV, and the next band begins 5.35 eV above that."]}, "run_times": {"this_property": ["Our DFT code, r²SCAN+rVV10 single point with density of states, 2 runs (12 atoms, 75 k-points, 864-point k-mesh for the density of states): 45 to 46 s each on 16 vCPUs (AMD EPYC).", "Of these, the runs added for the analysis of the shells (methods run: r²SCAN+rVV10) used 12 vCPU-minutes.", "Of these, the runs added for the analysis of the band edges (methods run: r²SCAN+rVV10) used 12 vCPU-minutes.", "A calculation may also rest on runs that weren't added for it."]}}